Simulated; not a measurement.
{"material": "amorphous Si₇₀La₂₁B₉ oxynitride with 41% N", "family": "silicate glasses and oxynitrides", "design": {"base": "Si", "second": "B", "second_percent": 9, "third": "La", "third_percent": 21, "fourth": null, "fourth_percent": 0, "nitrogen": 41}, "nominal_atomic_percent": {"B": 3.55, "La": 8.28, "N": 24.83, "O": 35.73, "Si": 27.61}, "method": "One cell of this glass, which learned potentials quenched from the melt and DFT then relaxed. One cell's values scatter about the glass's. Springs kept the hot anions from pairing. So fast a quench leaves more disorder than a real glass has, and the composition may really crystallise or unmix. VASP then calculated the cells in r²SCAN+rVV10 at one k-point, without spin. A cell counts as relaxed if no force is over 0.15 eV/Å. A learned potential proposes how the ions follow a strain or a field, and directions in which it slides are pinned. That can leave one cell's modulus a fifth too high. The moduli are Voigt's averages, an upper bound. Neighbours are counted within 1.32 times the cation's usual distance to its three nearest anions, and their means are over the cations. The mean bond length averages each kind of bond's median. The formation energy is from the elements' crystals and molecules, whose runs had their own cutoff and k-meshes, with no correction. The electrons' responses are plain r²SCAN's. The spectrum is of independent electrons on a finer mesh, with the empty bands raised by HSE06's shift. Tauc's line is fitted where α is 30,000 to 200,000 per cm, and no gap is given where it ends well below the cells' lowest transitions. The index is at 633 nm, from ε∞ in a finite field, with that spectrum's dispersion.", "check_against_measurements": {"summary": "Against measurements on dense films and bulk glasses of oxides and oxynitrides, this method's mean error, and its root-mean-square error in a change, were: density 1% low and 5% (45 cases); Young's modulus 18% low and 21% (29 cases); index 1% high and 3% (34 cases); dielectric constant κ 3% low and 37% (76 cases); Tauc gap 13% low and 23% (31 cases, and 1 with no value). Over amorphous materials of all sorts, they were 1% high and 2% for 50 bond lengths, and 1% high and 13% for 53 coordination numbers. No formation energy or thermal conductivity was compared.", "properties": {"density": {"bar": "met", "least_change_taken_as_resolved": "12%"}, "Young's modulus": {"bar": "missed, with an error in a change of 21% (23% among films), against a bar of 11% and 64% for predicting no change", "least_change_taken_as_resolved": "26%"}, "refractive index": {"bar": "missed, with an error in a change of 4.1% among films, against a bar of 3.5% and 19% for predicting no change", "least_change_taken_as_resolved": "7%"}, "dielectric constant κ": {"bar": "missed, with an error in a change of 37% (45% among films), against a bar of 15% and 90% for predicting no change", "least_change_taken_as_resolved": "57%"}, "Tauc gap": {"bar": "missed, with an error in a change of 23%, against a bar of 9% and 39% for predicting no change", "least_change_taken_as_resolved": "26%"}, "mean bond length": {"bar": "missed, with an error in a change of 2.7% among films, against a bar of 2% and 22% for predicting no change", "least_change_taken_as_resolved": "4%"}, "mean coordination number": {"bar": "missed, with an error in a change of 13% (15% among films), against a bar of 10% and 69% for predicting no change", "least_change_taken_as_resolved": "17%"}}}, "atoms_in_the_cell": {"B": 4, "La": 8, "N": 26, "O": 37, "Si": 29}, "density_g_per_cm3": 3.584, "youngs_modulus_gpa": 118.01, "mean_coordination": 4.561, "mean_bond_length_angstrom": 1.955, "formation_energy_ev_per_atom": -2.253, "static_dielectric_constant": 9.629, "refractive_index": 1.843, "tauc_gap_ev": 4.897, "bulk_modulus_gpa": 87.678, "shear_modulus_gpa": 46.254, "electronic_dielectric_constant": 3.321, "hse06_gap_between_levels_at_gamma_ev": 4.529, "failures": [], "structure_from_the_learned_potential": {"cubic_cell_side_angstrom": 11.086, "positions_angstrom": {"B": [[10.545, 10.658, 3.205], [8.465, 8.689, 6.687], [10.961, 10.654, 1.398], [0.742, 8.665, 3.334]], "La": [[7.508, 5.579, 0.036], [9.997, 2.767, 0.769], [1.688, 5.867, 6.751], [5.65, 5.711, 7.027], [2.986, 2.107, 6.61], [6.186, 10.409, 1.302], [3.712, 9.536, 3.973], [2.465, 1.39, 2.412]], "N": [[5.45, 1.508, 5.684], [2.914, 5.856, 8.904], [3.058, 7.96, 10.861], [8.809, 7.012, 4.126], [8.584, 0.852, 9.371], [9.467, 6.826, 1.21], [1.04, 3.555, 7.4], [4.104, 5.48, 0.321], [9.788, 2.986, 8.008], [10.402, 2.794, 5.146], [1.429, 8.901, 4.562], [6.381, 10.93, 7.765], [3.644, 4.576, 6.2], [9.449, 7.664, 6.754], [10.449, 5.297, 6.107], [3.621, 2.77, 4.058], [5.947, 8.084, 8.097], [3.861, 2.866, 1.238], [1.91, 10.236, 9.76], [0.535, 9.897, 2.471], [8.532, 9.418, 7.887], [7.367, 1.432, 1.159], [5.889, 7.652, 11.057], [10.525, 11.047, 4.57], [5.409, 1.433, 10.242], [4.714, 9.905, 9.847]], "O": [[4.776, 9.38, 5.908], [0.704, 6.761, 10.416], [7.701, 5.62, 6.193], [10.794, 9.069, 8.988], [4.745, 0.491, 3.207], [9.279, 7.076, 9.602], [2.654, 1.265, 10.826], [0.261, 7.443, 3.018], [8.237, 3.827, 1.904], [3.605, 5.716, 3.813], [1.864, 8.016, 8.31], [7.015, 9.092, 3.096], [7.105, 2.488, 7.631], [8.291, 0.951, 5.94], [3.797, 0.806, 8.185], [10.417, 5.024, 3.168], [7.231, 9.676, 10.085], [3.654, 3.395, 9.595], [4.411, 7.516, 2.195], [5.602, 5.142, 9.206], [5.953, 7.017, 4.295], [1.535, 4.361, 4.492], [6.074, 3.697, 0.387], [6.235, 2.712, 3.347], [0.451, 2.729, 2.662], [1.007, 10.117, 6.927], [0.29, 0.347, 0.363], [0.82, 1.054, 8.524], [7.848, 3.169, 10.022], [0.573, 2.562, 10.229], [3.558, 10.23, 1.158], [9.912, 4.828, 10.704], [7.363, 8.793, 5.784], [2.194, 0.334, 4.918], [8.652, 1.724, 3.492], [5.646, 5.144, 2.372], [9.787, 11.047, 2.074]], "Si": [[5.914, 8.64, 9.698], [10.549, 3.713, 6.614], [9.593, 8.168, 8.433], [8.382, 2.337, 8.663], [3.214, 4.301, 4.605], [9.956, 6.583, 2.801], [1.279, 0.743, 10.098], [5.073, 1.868, 4.111], [4.944, 6.337, 3.203], [4.793, 4.236, 1.262], [10.276, 6.403, 10.862], [5.029, 0.267, 8.986], [0.989, 10.372, 5.311], [4.057, 4.983, 9.719], [0.117, 3.78, 3.875], [3.913, 2.275, 10.73], [1.162, 9.493, 8.423], [3.228, 9.666, 10.729], [7.367, 7.953, 4.144], [9.123, 6.252, 5.785], [9.457, 1.377, 4.853], [6.75, 2.275, 10.93], [0.294, 2.641, 8.612], [2.141, 7.094, 9.697], [7.845, 10.597, 8.852], [4.367, 7.164, 0.529], [5.962, 9.289, 6.946], [6.783, 1.271, 6.583], [7.583, 2.476, 2.511]]}}, "structure_relaxed_by_dft": {"cubic_cell_side_angstrom": 11.066, "positions_angstrom": {"B": [[10.498, 10.634, 3.195], [8.469, 8.695, 6.667], [10.928, 10.619, 1.385], [0.743, 8.612, 3.316]], "La": [[7.486, 5.566, 0.053], [9.972, 2.751, 0.783], [1.696, 5.877, 6.738], [5.655, 5.688, 7.006], [2.963, 2.096, 6.583], [6.176, 10.381, 1.274], [3.724, 9.513, 3.926], [2.451, 1.37, 2.388]], "N": [[5.426, 1.48, 5.677], [2.905, 5.844, 8.886], [3.052, 7.947, 10.848], [8.793, 7.0, 4.12], [8.538, 0.876, 9.372], [9.444, 6.82, 1.209], [1.046, 3.548, 7.395], [4.094, 5.469, 0.327], [9.771, 2.99, 8.001], [10.398, 2.779, 5.145], [1.435, 8.88, 4.537], [6.363, 10.911, 7.749], [3.639, 4.589, 6.172], [9.437, 7.654, 6.739], [10.453, 5.294, 6.094], [3.605, 2.751, 4.047], [5.949, 8.068, 8.084], [3.864, 2.858, 1.247], [1.914, 10.227, 9.744], [0.459, 9.819, 2.448], [8.544, 9.434, 7.861], [7.362, 1.442, 1.167], [5.88, 7.653, 11.058], [10.496, 11.011, 4.564], [5.407, 1.437, 10.219], [4.712, 9.894, 9.849]], "O": [[4.77, 9.334, 5.881], [0.698, 6.749, 10.388], [7.708, 5.591, 6.188], [10.787, 9.062, 8.98], [4.759, 0.489, 3.191], [9.257, 7.077, 9.58], [2.663, 1.258, 10.816], [0.279, 7.374, 3.029], [8.218, 3.835, 1.9], [3.589, 5.686, 3.766], [1.874, 8.009, 8.29], [6.957, 9.062, 3.09], [7.081, 2.498, 7.614], [8.275, 0.944, 5.942], [3.778, 0.803, 8.171], [10.379, 4.984, 3.159], [7.231, 9.658, 10.063], [3.64, 3.387, 9.579], [4.404, 7.514, 2.205], [5.594, 5.14, 9.185], [5.935, 6.998, 4.317], [1.525, 4.345, 4.484], [6.062, 3.689, 0.386], [6.223, 2.737, 3.36], [0.453, 2.698, 2.652], [1.015, 10.105, 6.906], [0.302, 0.343, 0.362], [0.798, 1.047, 8.508], [7.839, 3.193, 10.008], [0.59, 2.554, 10.222], [3.532, 10.204, 1.185], [9.891, 4.821, 10.68], [7.354, 8.789, 5.768], [2.18, 0.338, 4.879], [8.635, 1.739, 3.502], [5.662, 5.155, 2.361], [9.779, 0.035, 2.063]], "Si": [[5.907, 8.621, 9.685], [10.54, 3.712, 6.606], [9.582, 8.17, 8.41], [8.359, 2.359, 8.649], [3.201, 4.287, 4.58], [9.935, 6.551, 2.798], [1.279, 0.75, 10.085], [5.063, 1.864, 4.105], [4.941, 6.328, 3.207], [4.792, 4.231, 1.27], [10.251, 6.398, 10.843], [5.016, 0.27, 8.972], [0.986, 10.343, 5.287], [4.047, 4.974, 9.705], [0.11, 3.751, 3.869], [3.916, 2.274, 10.72], [1.172, 9.488, 8.407], [3.219, 9.652, 10.722], [7.351, 7.941, 4.149], [9.122, 6.24, 5.774], [9.444, 1.369, 4.853], [6.75, 2.271, 10.908], [0.294, 2.641, 8.603], [2.139, 7.083, 9.682], [7.835, 10.586, 8.832], [4.359, 7.152, 0.537], [5.95, 9.269, 6.931], [6.764, 1.266, 6.575], [7.564, 2.481, 2.518]]}}, "run_times": ["melt and quench on the learned potential PET-MAD-S 1.6 (with VASP's single points, to correct its pressure), 6 runs (99 to 104 atoms): 4,836 to 9,850 s each on 4 vCPUs (AMD EPYC, Intel Xeon).", "r²SCAN+rVV10 relaxation in VASP, 6 runs (99 to 104 atoms): 398 to 1,307 s each on 16 vCPUs (AMD EPYC).", "r²SCAN response to a field in VASP, 4 runs (99 to 104 atoms): 1,143 to 3,416 s each on 16 vCPUs (AMD EPYC, Intel Xeon).", "r²SCAN+rVV10 force constants in VASP, 4 runs (99 to 104 atoms): 534 to 1,429 s each on 16 vCPUs (AMD EPYC, Intel Xeon).", "r²SCAN+rVV10 elastic constants in VASP, 6 runs (99 to 104 atoms): 1,136 to 1,388 s each on 16 vCPUs (AMD EPYC, Intel Xeon).", "HSE06 levels in VASP, 4 runs (99 to 104 atoms): 114 to 278 s each on 16 vCPUs (AMD EPYC, Intel Xeon).", "r²SCAN optical spectrum in VASP, 4 runs (99 to 104 atoms): 421 to 641 s each on 16 vCPUs (AMD EPYC, Intel Xeon)."]}